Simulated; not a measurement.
{"formula": "NaAlSi", "space_group": "P4/nmm", "property": "plasma frequency and Fermi velocity", "method": {"name": "r²SCAN", "program": "The DFT code and BoltzTraP2 26.3.1", "known_error": "In our tests on 28 metals, its plasma frequencies missed the measured ones by 13% in the median and were mostly too high, most of all in the magnets Fe and FeSn, at 1.7 and 2.6 times the measured."}, "notes": ["BoltzTraP2 interpolated the bands from 6877 irreducible k-points. The sums over the Fermi surface are at 300 K, without spin–orbit coupling. The plasma frequency is Drude's, unscreened. All electrons are taken to have one mean free path λ, which isn't calculated. Correlations that make electrons heavier are left out."], "caution": "The crystal's structure or ground state is in some doubt; see the notes after the results.", "structure": {"origin_choice": 2, "cell": {"a": 4.107, "c": 7.325}, "sites": [["Na", "2c", 0.25, 0.25, 0.3628], ["Al", "2a", 0.75, 0.25, 0], ["Si", "2c", 0.25, 0.25, 0.7918]], "relaxed_in": "r²SCAN", "starting_structure": "a measured one from the Crystallography Open Database"}, "values": {"plasma_frequency_eV": 1.62, "rms_fermi_velocity_1e5_m_per_s": 3.86, "resistivity_times_mean_free_path_1e-16_ohm_m2": 84.9, "lowest_plasma_frequency_eV": 0.3, "highest_plasma_frequency_eV": 1.97, "resistivity_times_mean_free_path_along_best_axis_1e-16_ohm_m2": 58.3, "resistivity_times_mean_free_path_along_worst_axis_1e-16_ohm_m2": 985}, "ground_state": {"method": "r²SCAN", "program": "dft", "energy_above_hull_meV_per_atom": 0, "magnetic_order": "none"}, "notes_on_the_results": {"notes": ["The plasma frequency is 1.97 eV in the ab plane and 0.30 along c, with a root mean square of 1.62. On their own k-mesh, these sums have 0.14 states per eV and atom at the Fermi level.", "The resistivity times λ is 58.3 × 10⁻¹⁶ Ω m² in the ab plane and 985 along c, with a harmonic mean of 84.9.", "The remaining notes are on the crystal's structure and ground state.", "The ground state's bands, in r²SCAN, touch or overlap only slightly, and that functional can close a real gap."]}, "run_times": {"this_property": ["r²SCAN single point with band energies, 2 runs (6 atoms, 384 k-points): 11 s (bands at 72 k-points) and 12 s (bands at 168 k-points) on 4 vCPUs (AMD EPYC).", "r²SCAN single point with band energies, 10 runs (6 atoms, 384 k-points): from 5 s (bands at 320 k-points) to 26 s (bands at 2,584 k-points) on 16 vCPUs, summing to 1.9 min.", "BoltzTraP2, band interpolation and Boltzmann transport, 5 runs (6 atoms, 4 bands): from 2 s (72 irreducible k-points) to 40 s (2,584 irreducible k-points) on 4 vCPUs (Intel Xeon), summing to 56 s.", "BoltzTraP2, band interpolation and Boltzmann transport (6 atoms, 4 bands, 6,877 irreducible k-points): 4.2 min on 32 vCPUs (AMD EPYC).", "Together these used 2.8 vCPU-hours."]}}